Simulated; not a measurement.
{"formula": "Hf2ZrFe9", "space_group": "R-3m", "property": "electric field gradients and quadrupole couplings", "method": {"name": "r²SCAN", "program": "dft", "known_error": "In our tests on 74 crystals, none a known magnet or with a U, 83 quadrupole couplings lay typically 10% from the measured ones, but small ones can be far off, and in four salts with nearly degenerate d orbitals Fe's Mössbauer splittings were mostly 1.6 to 3 times too large."}, "notes": ["The gradients are for atoms at rest. Vzz is the tensor's principal value of largest size. A coupling is the size of eQVzz/h, for the isotope's tabulated quadrupole moment Q (Stone, IAEA, INDC(NDS)-0833, 2021). A site's number counts its element's sites in the structure's order.", "Spin–orbit coupling is left out, which can move the gradients at and beside Hf. In our tests it moved some heavy elements' by next to nothing, and Bi's in Bi₂Se₃ by over half.", "At Zr, Fe1, Fe2 and Fe3, a coarser mesh of k-points may change the gradient by up to a quarter, or by 0.04 × 10²¹ V/m² where it is small.", "The gradients are those of the magnetic state, whose order, uneven filling of the orbitals or slight distortion can give a site a gradient or an asymmetry that the structure's symmetry forbids. Where it makes a site's atoms differ, the largest is given. An NQR line leaves out the hyperfine field of that order, which would split it.", "The remaining notes are on the crystal's structure and ground state.", "r²SCAN puts the magnetic metals Cr, Fe and Co too low in energy beside many of their compounds, so one that has been made can seem unstable, most of all where that element is among its competing phases.", "r²SCAN can give a metal moments that are too large, or that the real one lacks, and can choose the wrong order."], "values": {"sites": {"Hf": {"Vzz_1e21_V_per_m2": 4.4, "asymmetry": 0.0, "Vzz_axis": "along c", "isotope": "177Hf", "quadrupole_coupling_size_MHz": 359, "highest_NQR_line_MHz": 76.9}, "Zr": {"Vzz_1e21_V_per_m2": 6.54, "asymmetry": 0.0, "isotope": "91Zr", "quadrupole_coupling_size_MHz": 27.8, "highest_NQR_line_MHz": 8.35}, "Fe1": {"Vzz_1e21_V_per_m2": -5.65, "asymmetry": 0.0}, "Fe2": {"Vzz_1e21_V_per_m2": -6.56, "asymmetry": 0.0}, "Fe3": {"Vzz_1e21_V_per_m2": -5.07, "asymmetry": 0.64}}}, "structure": {"cell": {"a": 4.946, "c": 23.863}, "sites": [["Hf", "6c", 0, 0, 0.1422], ["Zr", "3a", 0, 0, 0], ["Fe", "3b", 0, 0, 0.5], ["Fe", "6c", 0, 0, 0.3331], ["Fe", "18h", 0.1656, 0.8344, 0.2495]], "relaxed_in": "r²SCAN", "starting_structure": "a calculated one from the Alexandria database"}, "ground_state": {"method": "r²SCAN", "program": "dft", "energy_above_hull_meV_per_atom": 25, "magnetic_order": "ferrimagnetic"}, "run_times": {"this_property": ["r²SCAN single point with electric field gradients, 2 runs (12 atoms, spin-polarised): 31 s (500 k-points) and 70 s (1,323 k-points) on 16 vCPUs (AMD EPYC)."]}}